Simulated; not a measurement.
{"formula": "NpSb2", "space_group": "Cmce", "property": "a calculation that gave no result", "of": {"calculation": "a Mössbauer calculation", "settings": {"element": "Np"}}, "method": {"name": "a Mössbauer calculation, for the crystal as relaxed in r²SCAN+rVV10", "program": "dft"}, "notes": ["The remaining notes are on the crystal's structure and ground state.", "A partly filled 5f shell has several states in r²SCAN, and a calculation can end in one that is up to 0.1 eV per atom above the lowest, with another gap and another ranking of the magnetic orders. In our tests, r²SCAN's volumes for metals with moments on uranium, plutonium or americium ran from 6% too small to 15% too large.", "The ground state's moments on neptunium are the spins alone, without the orbital moments that spin–orbit coupling brings. The real moments on neptunium, and their order, may be quite different, and in many such metals they vanish.", "DFT can miss strong correlation in the 5f bands of neptunium, so the real states at the Fermi level may be quite different.", "r²SCAN+rVV10 can give a metal moments that are too large, or that the real one lacks, and can choose the wrong order."], "caution": "The crystal's structure or ground state is in some doubt; see the notes after the results.", "structure": {"cell": {"a": 6.221, "b": 6.096, "c": 17.869}, "sites": [["Np", "8f", 0, 0.1406, 0.1101], ["Sb", "8e", 0.25, 0.3778, 0.25], ["Sb", "8f", 0, 0.139, 0.4354]], "relaxed_in": "r²SCAN+rVV10", "starting_structure": "a calculated one from the Materials Project"}, "ground_state": {"method": "r²SCAN+rVV10", "program": "dft", "energy_above_hull_meV_per_atom": 0, "magnetic_order": "antiferromagnetic"}, "notes_on_the_results": {"notes": ["It was stopped before it finished.", "The remaining notes are on the crystal's structure and ground state.", "A distortion to a lower symmetry shifts atoms by up to 0.03 Å, which is averaged out in the structure that is given."]}, "run_times": {"this_calculation": ["r²SCAN+rVV10 single point with electric field gradients, with its SCF unconverged, 2 runs (24 atoms, spin-polarised, 800 eV cutoff): 2.5 h (128 k-points) and 2.9 h (288 k-points) on 32 vCPUs.", "r²SCAN+rVV10 single point with electric field gradients, unfinished (24 atoms, 128 k-points, spin-polarised, 800 eV cutoff): 5.0 h on 32 vCPUs (AMD EPYC).", "Together these used 333 vCPU-hours."]}}